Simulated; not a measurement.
{"formula": "U4Al7Si5", "space_group": "I4/mmm", "property": "plasma frequency and Fermi velocity", "method": {"name": "r²SCAN", "program": "The DFT code and BoltzTraP2 26.3.1", "known_error": "In our tests on 28 metals, its plasma frequencies missed the measured ones by 13% in the median and were mostly too high, most of all in the magnets Fe and FeSn, at 1.7 and 2.6 times the measured."}, "notes": ["BoltzTraP2 interpolated the bands from 1590 irreducible k-points. The sums over the Fermi surface are at 300 K, without spin–orbit coupling. The plasma frequency is Drude's, unscreened. All electrons are taken to have one mean free path λ, which isn't calculated. Correlations that make electrons heavier are left out.", "In reality an actinide's 5f bands are much changed by spin–orbit coupling and by correlation, which are left out, so these figures are only a rough guide wherever those bands reach the Fermi level.", "These are the figures of the magnetic order that is given, and can change much with that order.", "The remaining notes are on the crystal's structure and ground state.", "A partly filled 5f shell has several states in r²SCAN, and a calculation can end in one that is up to 0.1 eV per atom above the lowest, with another gap and another ranking of the magnetic orders. In our tests, r²SCAN's volumes for metals with moments on uranium ran from 4% too small to 7% too large.", "DFT can miss strong correlation in the 5f bands of uranium, so the real states at the Fermi level may be quite different.", "r²SCAN can give a metal moments that are too large, or that the real one lacks, and can choose the wrong order."], "caution": "The crystal's structure or ground state is in some doubt; see the notes after the results.", "values": {"plasma_frequency_eV": 2.25, "rms_fermi_velocity_1e5_m_per_s": 2.4, "resistivity_times_mean_free_path_1e-16_ohm_m2": 26.1, "lowest_plasma_frequency_eV": 2.21, "highest_plasma_frequency_eV": 2.27, "resistivity_times_mean_free_path_along_best_axis_1e-16_ohm_m2": 25.4, "resistivity_times_mean_free_path_along_worst_axis_1e-16_ohm_m2": 27.7}, "structure": {"cell": {"a": 8.375, "c": 16.698}, "sites": [["U", "16m", 0.2442, 0.2442, 0.1169], ["Al", "4e", 0, 0, 0.3751], ["Al", "8g", 0, 0.5, 0.1267], ["Al", "16n", 0, 0.2465, 0.2533], ["Si", "4e", 0, 0, 0.144], ["Si", "8i", 0.2848, 0, 0], ["Si", "8j", 0.2359, 0.5, 0]], "relaxed_in": "r²SCAN", "starting_structure": "a measured one from the Crystallography Open Database"}, "ground_state": {"method": "r²SCAN", "program": "dft", "energy_above_hull_meV_per_atom": 3, "magnetic_order": "antiferromagnetic"}, "notes_on_the_results": {"notes": ["The plasma frequency is 2.27 eV in the ab plane and 2.21 along c, with a root mean square of 2.25. On their own k-mesh, these sums have 0.61 states per eV and atom at the Fermi level.", "The resistivity times λ is 25.4 × 10⁻¹⁶ Ω m² in the ab plane and 27.7 along c, with a harmonic mean of 26.1.", "The remaining notes are on the crystal's structure and ground state.", "The ground state's moments on uranium are the spins alone, without the orbital moments that spin–orbit coupling brings. The real moments on uranium, and their order, may be quite different, and in many such metals they vanish."]}, "run_times": {"this_property": ["r²SCAN single point with band energies, 16 runs (32 atoms, 147 k-points, spin-polarised): from 2.5 min (bands at 20 k-points) to 15 min (bands at 320 k-points) on 16 vCPUs (AMD EPYC), summing to 2.9 h.", "BoltzTraP2, band interpolation and Boltzmann transport, 6 runs (32 atoms): from 5 s (30 bands, 46 irreducible k-points) to 30 s (30 bands, 1,590 irreducible k-points) on 4 vCPUs, summing to 65 s.", "Together these used 47 vCPU-hours."]}}